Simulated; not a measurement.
{"material": "amorphous Si₅₅N₄₅ at 2.652 g/cm³", "family": "covalent amorphous films", "design": {"base": "Si", "second": "N", "second_percent": 45, "third": null, "third_percent": 0, "fourth": null, "fourth_percent": 0, "packing": 94}, "nominal_atomic_percent": {"N": 45.0, "Si": 55.0}, "method": "Learned potentials (NEPs) cooled 6 melts of about 100 atoms (starting temperature 3700 to 4000 K) at 6.4 to 28 K/ps, at the design's density. Of several coolings of each, the amorphous one of lowest energy was annealed by the learned potential PET-MAD. The amorphous ones were 6 from NEP89. r²SCAN+rVV10 then relaxed each glass's atoms at 0 K. Springs hindered gas molecules from forming while it was hot, and where there is Si they also hinder any O from bonding to C or H. The density is an input. So fast a quench leaves far more dangling bonds than a real film has, and the composition may really crystallise or unmix. VASP then calculated the cells in r²SCAN+rVV10 at one k-point, without spin. A cell counts as relaxed if no force is over 0.15 eV/Å. A learned potential proposes how the ions follow a strain or a field, and directions in which it slides are pinned. That can leave one cell's modulus a fifth too high. The moduli are Voigt's averages, an upper bound. Neighbours are counted within 0.4 Å of the sum of their covalent radii but not across four-membered rings, and their means are over the atoms other than hydrogen. The mean bond length averages each kind of bond's median, and leaves out bonds to hydrogen. The formation energy is from the elements' crystals and molecules, whose runs had their own cutoff and k-meshes, with no correction. The electrons' responses are plain r²SCAN's. The spectrum is of independent electrons on a finer mesh, with the empty bands raised by HSE06's shift. The index is at 633 nm, from ε∞ in a finite field, with that spectrum's dispersion. A defect's absorption can pull a cell's index below √ε∞.", "check_against_measurements": {"summary": "Against measurements on deposited films, at their measured densities, this method's mean error, and its root-mean-square error in a change, were: Young's modulus 15% high and 31% (9 cases, and 4 with no value); index 31% high and 76% (10 cases, and 7 with no value); dielectric constant κ 4% low and 23% (13 cases, and 1 with no value). Over amorphous materials of all sorts, they were 1% high and 2% for 50 bond lengths, and 1% high and 13% for 53 coordination numbers. The index did no better than predicting no change. No formation energy or thermal conductivity was compared.", "properties": {"Young's modulus": {"bar": "missed, with an error in a change of 31%, against a bar of 22% and 143% for predicting no change", "least_change_taken_as_resolved": "37%"}, "dielectric constant κ": {"bar": "missed, with an error in a change of 23%, against a bar of 15% and 40% for predicting no change", "least_change_taken_as_resolved": "27%"}, "mean bond length": {"bar": "missed, with an error in a change of 2.7% among films, against a bar of 2% and 22% for predicting no change", "least_change_taken_as_resolved": "4%"}, "mean coordination number": {"bar": "missed, with an error in a change of 13% (15% among films), against a bar of 10% and 69% for predicting no change", "least_change_taken_as_resolved": "17%"}}, "failed": {"refractive index": "an error in a change of 76%, against a bar of 3.5% and 18% for predicting no change"}}, "density_g_per_cm3": {"mean": 2.652, "standard_error": 0.0, "cells": 6}, "youngs_modulus_gpa": {"mean": 190.92, "standard_error": 1.854, "cells": 6}, "refractive_index": {"mean": 2.842, "standard_error": 0.048, "cells": 2}, "static_dielectric_constant": {"mean": 11.47, "standard_error": 0.064, "cells": 2}, "mean_coordination": {"mean": 3.503, "standard_error": 0.007, "cells": 6}, "mean_bond_length_angstrom": {"mean": 1.906, "standard_error": 0.003, "cells": 6}, "formation_energy_ev_per_atom": {"mean": -0.734, "standard_error": 0.007, "cells": 6}, "pressure_gpa": {"mean": -5.159, "standard_error": 0.784, "cells": 6}, "reuss_lower_bound_on_youngs_modulus_gpa": 187.754, "neighbours": {"N": {"Si": {"number": 2.989, "median_distance_angstrom": 1.756}}, "Si": {"N": {"number": 2.445, "median_distance_angstrom": 1.756}, "Si": {"number": 1.479, "median_distance_angstrom": 2.399}}}, "notes_on_the_results": {"remarks": ["Cell 2 gave no response to a field. Its gap in r²SCAN is under 0.25 eV, which is too narrow for a finite field.", "Cell 3 gave no response to a field. Its Born charges missed their sum rule by over 0.1 e an atom, as a stalled run's can, and it is left out.", "HSE06's highest filled and lowest empty levels at Γ, which may be a defect's, lie 1.06, 0.56, 1.23, 0.95 eV apart in the cells. It puts the six levels on each side of the gap 0.53 eV further apart, on average, than r²SCAN does.", "The cells' own indices are 2.889, 2.794.", "These cells' mean spectrum absorbs at the index's wavelength (α is about 80,000 cm⁻¹), so that figure is the real part."]}, "run_times": ["melt and quenches on learned NEPs in LAMMPS, and an anneal on PET-MAD-S 1.6, 6 runs (98 to 102 atoms): 5,178 to 5,794 s each on 4 vCPUs (AMD EPYC).", "r²SCAN+rVV10 relaxation in VASP, 6 runs (98 to 102 atoms): 382 to 830 s each on 16 vCPUs (AMD EPYC, Intel Xeon).", "r²SCAN response to a field in VASP, 3 runs (98 to 102 atoms): 2,168 to 5,906 s each on 16 vCPUs (AMD EPYC).", "r²SCAN+rVV10 force constants in VASP, 2 runs (98 to 102 atoms): 495 to 640 s each on 16 vCPUs (AMD EPYC).", "r²SCAN+rVV10 elastic constants in VASP, 6 runs (98 to 102 atoms): 745 to 1,150 s each on 16 vCPUs (AMD EPYC, Intel Xeon).", "HSE06 levels in VASP, 4 runs (98 to 102 atoms): 77 to 138 s each on 16 vCPUs (AMD EPYC, Intel Xeon).", "r²SCAN optical spectrum in VASP, 4 runs (98 to 102 atoms): 387 to 855 s each on 16 vCPUs (AMD EPYC).", "r²SCAN response to a field in VASP, with no result: 110 s on 16 vCPUs (AMD EPYC).", "r²SCAN response to a field in VASP (again, by damped steps, as the Born charges had missed their sum rule), with no result: 4,696 s on 16 vCPUs (AMD EPYC).", "r²SCAN response to a field in VASP (again, by damped steps, as the Born charges had missed their sum rule) (102 atoms): 3,271 s on 16 vCPUs (AMD EPYC)."]}